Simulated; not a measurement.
{"formula": "C13H9N3O5", "space_group": "P2_1", "property": "electric field gradients and quadrupole couplings", "method": {"name": "r²SCAN+rVV10", "program": "dft", "known_error": "In our tests on 74 crystals, 83 quadrupole couplings of various elements lay typically 10% from the measured ones, and within 25% four times in five, though small ones can be far off."}, "notes": ["The gradients are for atoms at rest. Vzz is the tensor's principal value of largest size. A coupling is the size of eQVzz/h, for the isotope's tabulated quadrupole moment Q (Stone, IAEA, INDC(NDS)-0833, 2021). A site's number counts its element's sites in the structure's order.", "Our tests had no ²H, and no ¹⁴N in a molecule. Where water or a CH₃, NH₃ or NH₄ group turns, a measured coupling is an average, and can be far smaller.", "The remaining notes are on the crystal's structure and ground state.", "In a crystal of molecules, the gap in r²SCAN+rVV10 was typically 35 to 45% narrower than by G₀W₀ in our tests."], "structure": {"cell": {"a": 3.709, "b": 21.18, "c": 7.24, "beta": 89.81}, "sites": [["C", "2a", -0.0033, 0, 0.4594], ["C", "2a", 0.062, 0.9655, 0.7756], ["C", "2a", 0.112, 0.5203, 0.1631], ["C", "2a", 0.1157, 0.9557, 0.5866], ["C", "2a", 0.1784, 0.5534, 0.4753], ["C", "2a", 0.2075, 0.9229, 0.9222], ["C", "2a", 0.237, 0.5644, 0.2885], ["C", "2a", 0.228, 0.2163, 0.8261], ["C", "2a", 0.2862, 0.2752, 0.748], ["C", "2a", 0.3386, 0.2074, 0.007], ["C", "2a", 0.4429, 0.8153, 0.9779], ["C", "2a", 0.4476, 0.3252, 0.84], ["C", "2a", 0.4988, 0.7561, 0.8959], ["H", "2a", 0.041, 0.9932, 0.3129], ["H", "2a", 0.1482, 0.5276, 0.0164], ["H", "2a", 0.1013, 0.1794, 0.7461], ["H", "2a", 0.1998, 0.8483, 0.7433], ["H", "2a", 0.2618, 0.9149, 0.5363], ["H", "2a", 0.299, 0.1624, 0.075], ["H", "2a", 0.3774, 0.6064, 0.2436], ["H", "2a", 0.4104, 0.748, 0.7556], ["H", "2a", 0.4809, 0.3703, 0.7738], ["O", "2a", 0.0403, 0.747, 0.5087], ["O", "2a", 0.2008, 0.5957, 0.7691], ["O", "2a", 0.2652, 0.3338, 0.478], ["O", "2a", 0.261, 0.9431, 0.0785], ["O", "2a", 0.5164, 0.6408, 0.5545], ["N", "2a", 0.1637, 0.2858, 0.5602], ["N", "2a", 0.2819, 0.8623, 0.8704], ["N", "2a", 0.3072, 0.6001, 0.609]], "relaxed_in": "r²SCAN+rVV10", "starting_structure": "a measured one from the Crystallography Open Database"}, "values": {"sites": {"C1": {"Vzz_1e21_V_per_m2": 3.44, "asymmetry": 0.34}, "C2": {"Vzz_1e21_V_per_m2": 2.65, "asymmetry": 0.49}, "C3": {"Vzz_1e21_V_per_m2": 3.52, "asymmetry": 0.22}, "C4": {"Vzz_1e21_V_per_m2": 3.16, "asymmetry": 0.09}, "C5": {"Vzz_1e21_V_per_m2": -3.23, "asymmetry": 0.52}, "C6": {"Vzz_1e21_V_per_m2": 3.07, "asymmetry": 0.68}, "C7": {"Vzz_1e21_V_per_m2": 3.11, "asymmetry": 0.25}, "C8": {"Vzz_1e21_V_per_m2": 2.97, "asymmetry": 0.29}, "C9": {"Vzz_1e21_V_per_m2": -3.13, "asymmetry": 0.72}, "C10": {"Vzz_1e21_V_per_m2": 3.31, "asymmetry": 0.12}, "C11": {"Vzz_1e21_V_per_m2": -2.93, "asymmetry": 0.15}, "C12": {"Vzz_1e21_V_per_m2": 2.69, "asymmetry": 0.51}, "C13": {"Vzz_1e21_V_per_m2": 3.2, "asymmetry": 0.3}, "H1": {"Vzz_1e21_V_per_m2": 2.71, "asymmetry": 0.04, "isotope": "2H", "quadrupole_coupling_size_MHz": 0.187, "highest_NQR_line_MHz": 0.142}, "H2": {"Vzz_1e21_V_per_m2": 2.8, "asymmetry": 0.05, "isotope": "2H", "quadrupole_coupling_size_MHz": 0.194, "highest_NQR_line_MHz": 0.148}, "H3": {"Vzz_1e21_V_per_m2": 2.91, "asymmetry": 0.05, "isotope": "2H", "quadrupole_coupling_size_MHz": 0.201, "highest_NQR_line_MHz": 0.153}, "H4": {"Vzz_1e21_V_per_m2": 3.44, "asymmetry": 0.2, "isotope": "2H", "quadrupole_coupling_size_MHz": 0.238, "highest_NQR_line_MHz": 0.19}, "H5": {"Vzz_1e21_V_per_m2": 2.82, "asymmetry": 0.08, "isotope": "2H", "quadrupole_coupling_size_MHz": 0.195, "highest_NQR_line_MHz": 0.15}, "H6": {"Vzz_1e21_V_per_m2": 2.83, "asymmetry": 0.06, "isotope": "2H", "quadrupole_coupling_size_MHz": 0.196, "highest_NQR_line_MHz": 0.15}, "H7": {"Vzz_1e21_V_per_m2": 2.87, "asymmetry": 0.03, "isotope": "2H", "quadrupole_coupling_size_MHz": 0.198, "highest_NQR_line_MHz": 0.151}, "H8": {"Vzz_1e21_V_per_m2": 2.78, "asymmetry": 0.07, "isotope": "2H", "quadrupole_coupling_size_MHz": 0.192, "highest_NQR_line_MHz": 0.147}, "H9": {"Vzz_1e21_V_per_m2": 2.88, "asymmetry": 0.03, "isotope": "2H", "quadrupole_coupling_size_MHz": 0.199, "highest_NQR_line_MHz": 0.151}, "O1": {"Vzz_1e21_V_per_m2": -22.3, "asymmetry": 0.63, "isotope": "17O", "quadrupole_coupling_size_MHz": 13.8, "highest_NQR_line_MHz": 3.88}, "O2": {"Vzz_1e21_V_per_m2": -22.3, "asymmetry": 0.65, "isotope": "17O", "quadrupole_coupling_size_MHz": 13.8, "highest_NQR_line_MHz": 3.87}, "O3": {"Vzz_1e21_V_per_m2": -21.4, "asymmetry": 0.77, "isotope": "17O", "quadrupole_coupling_size_MHz": 13.2, "highest_NQR_line_MHz": 3.63}, "O4": {"Vzz_1e21_V_per_m2": -15.9, "asymmetry": 0.13, "isotope": "17O", "quadrupole_coupling_size_MHz": 9.84, "highest_NQR_line_MHz": 2.94}, "O5": {"Vzz_1e21_V_per_m2": -22.3, "asymmetry": 0.64, "isotope": "17O", "quadrupole_coupling_size_MHz": 13.8, "highest_NQR_line_MHz": 3.88}, "N1": {"Vzz_1e21_V_per_m2": -2.69, "asymmetry": 0.08, "Vzz_axis": "at 59° to its shortest bond (to O)", "isotope": "14N", "quadrupole_coupling_size_MHz": 1.33, "highest_NQR_line_MHz": 1.03}, "N2": {"Vzz_1e21_V_per_m2": -7.18, "asymmetry": 0.28, "Vzz_axis": "at 90° to the line to its nearest atom, an H", "isotope": "14N", "quadrupole_coupling_size_MHz": 3.55, "highest_NQR_line_MHz": 2.91}, "N3": {"Vzz_1e21_V_per_m2": -2.43, "asymmetry": 0.04, "Vzz_axis": "at 62° to its shortest bond (to O)", "isotope": "14N", "quadrupole_coupling_size_MHz": 1.2, "highest_NQR_line_MHz": 0.913}}}, "ground_state": {"method": "r²SCAN+rVV10", "program": "dft", "energy_above_hull_meV_per_atom": 422, "magnetic_order": "none"}, "notes_on_the_results": {"notes": ["By Löwdin's projections, N1's p orbital along the axis of Vzz holds 1.13 electrons, and the two across it 1.06 each on average; N2's p orbital along the axis of Vzz holds 1.58 electrons, and the two across it 1.24 each on average; N3's p orbital along the axis of Vzz holds 1.13 electrons, and the two across it 1.06 each on average. These counts move charge from anions to cations, so they compare only between sites with like neighbours, and to about 0.03 electron. In our tests such counts followed large changes of a gradient, but not always those of about 10%.", "The remaining notes are on the crystal's structure and ground state.", "Its volume ends 9% smaller than in the measured structure from which it began. The calculation leaves out thermal and zero-point expansion."]}, "run_times": {"this_property": ["r²SCAN+rVV10 single point with electric field gradients (60 atoms, 72 k-points): 33 s on 16 vCPUs (AMD EPYC).", "r²SCAN+rVV10 single point (60 atoms, 72 k-points): 57 s on 16 vCPUs (AMD EPYC).", "Together these used 24 vCPU-minutes."]}}